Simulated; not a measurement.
{"formula": "Cu3AgIn", "space_group": "C2/m", "property": "relaxed structure and formation energy", "method": {"name": "r²SCAN", "program": "dft", "known_error": "On alloys and other crystals with few anions or none in our tests, it missed measured formation enthalpies by 0.05 eV per atom and volumes by 1.5% on average. Its competing phases and elements may have used any of our builds. Put on one zero, their energies agreed within 0.13 meV per atom in nine of ten, but about one magnetic run in fifty ended in another state."}, "notes": ["A learned potential took the relaxation's first steps, and DFT finished it. No distortion of lower symmetry was looked for, except any that an order of spins or orbitals brings, so the crystal may be unstable against one.", "The hull is built from a list of measured and predicted phases of these elements, in the same method. Most of those were relaxed by a learned potential and then loosely by DFT, which in a few left the potential's cell as it was.", "In our tests the cohesive energies of 22 transition metals missed by 0.4 eV per atom on average, and a compound carries its elements' errors in proportion.", "The states at the Fermi level are averaged over about 0.1 eV.", "A label such as Cu1 counts that element's sites, in the structure's order.", "The formation energy is relative to fcc Cu, fcc Ag and tetragonal In.", "Our list of phases has no other structure of this formula, so none was compared."], "structure": {"cell": {"a": 12.607, "b": 4.984, "c": 4.853, "beta": 103.68}, "sites": [["Cu", "2a", 0, 0, 0], ["Cu", "2c", 0, 0, 0.5], ["Cu", "8j", 0.1497, 0.2523, 0.3405], ["Ag", "4i", 0.439, 0, 0.2158], ["In", "4i", 0.1949, 0, 0.8618]], "relaxed_in": "r²SCAN", "before_relaxation": {"source": "a calculated one from the Alexandria database", "space_group": "P-1", "cell": {"a": 4.953, "b": 5.087, "c": 6.75, "alpha": 69.09, "beta": 76.83, "gamma": 89.27}, "sites": [["Cu", "1a", 0, 0, 0], ["Cu", "1d", 0.5, 0, 0], ["Cu", "2i", 0.152, 0.1126, 0.2986], ["Cu", "2i", 0.1613, 0.6054, 0.301], ["Ag", "2i", 0.2839, 0.5639, 0.8757], ["In", "2i", 0.3667, 0.1977, 0.6088]]}}, "values": {"formation_energy_eV_per_atom": 0.039, "energy_above_hull_meV_per_atom": 71, "cohesive_energy_eV_per_atom": 3.35, "band_gap_eV": 0.0, "states_at_fermi_level_per_eV_per_atom": 0.27, "unenhanced_sommerfeld_coefficient_mJ_per_K2_per_mol_of_atoms": 0.63, "density_g_per_cm3": 9.27, "volume_Å3_per_atom": 14.81, "magnetic_order": "none", "dimensions_of_bonding": 3, "is_polar": false, "nearest_neighbours_Å": {"Cu–Cu": 2.43, "Cu–In": 2.66, "Ag–Ag": 2.82}, "neighbours": {"Cu1": "6 Cu (2 at 2.43 and 4 at 2.53 Å), 2 In at 2.70 Å and 4 Ag at 2.88 Å [icosahedron]", "Cu2": "6 Cu (2 at 2.43 and 4 at 2.54 Å), 2 In at 2.66 Å and 4 Ag at 2.86 Å [icosahedron]", "Cu3": "5 Cu at 2.47 to 2.63 Å, 3 In (1 at 2.69, 1 at 2.76 and 1 at 2.82 Å) and 3 Ag (1 at 2.86, 1 at 2.92 and 1 at 2.94 Å)", "Ag": "2 Ag at 2.82 and 2.88 Å, 10 Cu at 2.86 to 2.94 Å and 3 In (2 at 2.98 and 1 at 3.15 Å)", "In": "8 Cu at 2.66 to 2.82 Å, 3 Ag (2 at 2.98 and 1 at 3.15 Å) and 2 In at 3.01 Å"}, "lowest_mixture_of_other_formulas": [{"formula": "Cu7In3", "space_group": "P-1", "share_of_atoms": 0.444, "formation_energy_eV_per_atom": -0.038, "structure_is_from": "the Materials Project"}, {"formula": "Cu", "share_of_atoms": 0.289}, {"formula": "Ag3In", "space_group": "Pmmn", "share_of_atoms": 0.267, "formation_energy_eV_per_atom": -0.054, "structure_is_by_analogy": true}], "energy_above_that_mixture_meV_per_atom": 71}, "notes_on_the_results": {"notes": ["The crystal's relaxation began in space group P-1 with 10 atoms in the primitive cell, and ended within 0.03 Å of the higher symmetry of space group C2/m.", "No lower state came from starting with parallel spins.", "Its electrons could fill whole bands, but these overlap the next by at least 1.78 eV."]}, "run_times": {"relaxation_and_ground_state": ["The learned potential PET-MAD, first guess at the structure, which DFT may not use (10 atoms): 14 s on 4 vCPUs (AMD EPYC).", "r²SCAN single point (10 atoms, 72 k-points, spin-polarised): 29 s on 4 vCPUs (Intel Xeon).", "r²SCAN single point, 3 runs (10 atoms, 240 k-points, light settings): from 10 s to 14 s (spin-polarised) on 16 vCPUs (AMD EPYC), summing to 36 s.", "r²SCAN relaxation, 2 runs (10 atoms): 19 s (280 k-points, 6 steps) and 30 s (630 k-points, 5 steps) on 16 vCPUs (AMD EPYC).", "r²SCAN single point with band energies (10 atoms, 336 k-points, bands at 742 k-points): 20 s on 16 vCPUs (AMD EPYC).", "Together these used 31 vCPU-minutes."]}}